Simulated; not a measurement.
{"formula": "CsAu3Si", "space_group": "C2/m", "property": "optical response and colour of a metal", "method": {"name": "r²SCAN", "program": "dft", "known_error": "In our tests on 21 metals, its reflectance near 633 nm missed the measured one by 4 percentage points in the median, but by 19 to 28 in copper, TiN and AuAl₂, and in an earlier test by 38 in VN."}, "notes": ["The spectrum is that of independent particles, without local fields or spin–orbit coupling. The free electrons' damping isn't calculated, but taken as 0.1 eV. The transitions between bands are smeared by 0.1 eV, and their lifetimes, which would smooth peaks and dips, are left out.", "A reflectance is a flat surface's at normal incidence, and the colour is that of its mirror reflection in daylight. They and ε are means over polarisations. The film is free-standing and has that mean ε, and the sunlight is AM1.5G. The sphere is far smaller than the wavelength, and a value for a range is a mean over photon energy.", "r²SCAN puts the filled d bands of Au too high, so any transitions from them begin too low, in a true metal by some tenths of an eV.", "The lowest plasmon is taken as the first energy at which ε₁ rises through zero with an ε₂ under 2, or under 5 if that zero is sharp."], "values": {"unscreened_plasma_energy_of_free_electrons_eV": 3.14, "least_unscreened_plasma_energy_over_polarisations_eV": 1.57, "polarisation_of_plasmon_and_onset": "in the direction in which the crystal conducts best", "lowest_plasmon_eV": null, "interband_onset_eV": null, "reflectance_percent": {"450 nm": 39, "550 nm": 38, "633 nm": 38, "650 nm": 38}, "permittivity_at_633_nm": {"ε1": 3.6, "ε2": 8.5}, "interband_ε2": {"0.5 eV": 17, "0.75 eV": 10, "1 eV": 9.5, "1.25 eV": 15, "1.5 eV": 12, "2 eV": 8.2, "3 eV": 9.6, "5 eV": 4.6}, "colour_CIELAB": {"L*": 68, "a*": -1, "b*": -2, "C*": 2}, "sunlight_absorbed_by_an_opaque_piece_percent": 58, "daylight_through_a_10_nm_film_percent": 42, "width_of_hyperbolic_range_eV": 0.0, "absorption_of_a_small_sphere_in_water_um2_per_um3": {"400 to 700 nm": 18, "700 to 1350 nm": 7.3}, "mean_interband_ε2_from_800_to_2500_nm": 12}, "structure": {"cell": {"a": 11.372, "b": 7.405, "c": 7.539, "beta": 122.66}, "sites": [["Cs", "4i", 0.3278, 0, 0.4958], ["Au", "2a", 0, 0, 0], ["Au", "2c", 0, 0, 0.5], ["Au", "8j", 0.1279, 0.3145, 0.0032], ["Si", "4i", 0.1611, 0, 0.8757]], "relaxed_in": "r²SCAN", "starting_structure": "a calculated one from the Open Quantum Materials Database"}, "ground_state": {"method": "r²SCAN", "program": "dft", "energy_above_hull_meV_per_atom": 2, "magnetic_order": "none"}, "notes_on_the_results": {"notes": ["The free electrons' plasma energy is 3.14 eV (4.4 along a, 2.8 along b and 1.6 perpendicular to the ab plane). The plasmon is given for light polarised in the direction in which the crystal conducts best. That polarisation's ε₁ first rises through zero at 1.12 eV, but with an ε₂ of 19 that is too damped to count as a plasmon. That polarisation has no plasmon up to 18 eV.", "Up to 8 eV, the mean ε₂ of the transitions between bands has local peaks of 15 at 1.3 eV and 11 at 2.6 eV. For light polarised in the direction in which the crystal conducts best, the ε₂ of the transitions between bands is already over 1 at 0.3 eV, the lowest energy that is looked at, so no onset is given.", "At 633 nm, by axis, ε is −3.6 + 11i along a, 6.2 + 5.1i perpendicular to the ab plane and 8.1 + 9.5i along b. Depending on the polarisation, the reflectance runs from 26 to 52%, a contrast of 26 points.", "The absorption of a small sphere of it in water has no strong, clear peak between 0.5 and 5 eV, but rises to 71 μm² per μm³ by 5 eV. The sphere's plasmon needs ε₁ near −3.5 and a small ε₂.", "From 2.86 eV to 6.51 eV, ε₁ is negative for one polarisation and positive for another, and that is the widest of several such stretches. But to count as hyperbolic it has to be larger in size than ε₂ in both, and no such range is 0.05 eV wide. Within that stretch it comes nearest at 4.44 eV, where ε is −1.6 + 5.2i along b and 2.9 + 6.4i perpendicular to the ab plane."]}, "run_times": {"this_property": ["r²SCAN single point with independent-particle optics (10 atoms, 240 k-points, 120-point k-mesh for the optics, 145 bands, k·p interpolation between the k-points): 34 s on 16 vCPUs (Intel Xeon)."]}}